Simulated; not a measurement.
{"formula": "Rb2PtNp3O12", "space_group": "R-3m", "property": "magnetic ordering temperature, exchange couplings and magnons", "method": {"name": "r²SCAN+U (U = 1 eV on Np) fit to collinear orders' energies, with a classical Monte Carlo", "program": "The DFT code and UppASD 6.0.2", "known_error": "Our tests had too few crystals with such spins to give its error."}, "notes": ["These values belong to the calculated collinear order, which may well not be the real one, and another order would have others.", "The couplings are from the energies of collinear orders, with the relaxed crystal held. 14 runs were made, in cells of up to 36 atoms. The k-meshes have 18 to 27 points.", "The Curie–Weiss temperature is much rougher than an ordering temperature, and can have the wrong sign where couplings compete.", "With the same couplings, quantum spins S would have mean-field and Curie–Weiss temperatures (S + 1)/S times as large as these classical ones.", "With a U the couplings and magnons may still be too strong. Classical spins order too low, which can hide that in the temperature.", "The remaining notes are on the crystal's structure and ground state.", "The ground state's moments on neptunium are the spins alone, without the orbital moments that spin–orbit coupling brings. The real moments on neptunium, and their order, may be quite different, or they may vanish.", "With spin–orbit coupling a gap in r²SCAN+U is usually too narrow, so it needn't be nearer the real one than the gap without.", "r²SCAN+U can choose the wrong magnetic order, or give one to a crystal that really has none."], "caution": "Some of these results are doubtful; see the notes after them.", "values": {"curie_temperature_K": null}, "structure": {"cell": {"a": 7.801, "c": 17.779}, "sites": [["Rb", "6c", 0, 0, 0.3678], ["Pt", "3a", 0, 0, 0], ["Np", "9d", 0.5, 0, 0.5], ["O", "18h", 0.1235, 0.8765, 0.9402], ["O", "18h", 0.1274, 0.8726, 0.1943]], "relaxed_in": "r²SCAN+U (U = 1 eV on Np)", "starting_structure": "a calculated one from the Alexandria database"}, "ground_state": {"method": "r²SCAN+U", "program": "dft", "energy_above_hull_meV_per_atom": 39, "magnetic_order": "ferrimagnetic", "kind_of_order_is_decided_in_this_method": false}, "notes_on_the_results": {"notes": ["Because of the f moments of Np, none of the figures below is given as a value.", "They are fitted to E = −Σ J e·e over pairs of unit vectors, so a positive J favours parallel spins. There are 7 couplings, out to 7.8 Å, which take in those of longer bonds. Of the couplings, 1 is too small to tell from none, and taken as none. The fit misses the energies by 0.00 meV per spin, where those energies span 8.0 meV per spin. The spins are Np 1.0 μB, by the orders' net moments. Spin–orbit coupling is left out, and the functional describes the f moments of Np badly, so what follows may be far from the truth.", "The chief couplings in meV, each with the first atom's number of such neighbours and how their spins lie: Np–Np −2.79 (4 at 3.90 Å, 67% opposed), 0.00 (4 at 6.34 Å, 67% opposed), −0.01 (4 at 6.76 Å, 67% opposed), +0.27 (2 at 7.44 Å, parallel), 0.00 (4 at 7.44 Å, parallel), +0.06 (4 at 7.80 Å, parallel).", "All of one atom's couplings add up to: Np +4.48 meV. In such a sum each counts as positive where it favours this order. In the model, parallel spins lie 7.5 meV per spin above this order, with the structure held.", "Cooled in UppASD, the model ends in a spiral or canted state, 0.93 meV per spin below this order. That gain is 29.4% of the cooled state's energy. In that state the Np–Np pairs at 3.90 Å that are parallel in this order have a mean cosine of −0.50, and the Np–Np pairs at 3.90 Å that are opposed in this order have a mean cosine of −0.50.", "In a classical Monte Carlo (UppASD) the cooled state orders at 5.6 K, against 25 K in mean field. That state isn't the collinear order that was calculated. The Curie–Weiss temperature is −40 K for these classical spins. In a ferrimagnet the Curie–Weiss temperature describes only the susceptibility far above the transition, and says little about the transition itself.", "The remaining notes are on the crystal's structure and ground state.", "The magnetic order is undecided, since the lowest states are too close to rank with confidence.", "The gap depends on the order: in r²SCAN+U and on the same k-points, another state, with opposed spins and no net moment, has a gap that is 0.08 eV wider."]}, "run_times": {"this_property": ["r²SCAN+U single point, 2 runs (18 atoms, 3×3×3 k-mesh, spin-polarised): 95 s to 2.4 min each on 4 vCPUs (Intel Xeon).", "r²SCAN+U single point, 12 runs (36 atoms, spin-polarised): from 41 s (25 k-points) to 2.4 min (18 k-points) on 16 vCPUs (Intel Xeon), summing to 17 min.", "UppASD, classical Heisenberg Monte Carlo temperature scan with the model's ground state (3 spins and 33 couplings per cell, supercells of some thousands of spins): 40 s on 16 vCPUs (AMD EPYC).", "Together these used 5.1 vCPU-hours."]}}